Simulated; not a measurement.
{"formula": "LiPd4HgP", "space_group": "P4/mmm", "property": "optical response and colour of a metal", "method": {"name": "r²SCAN", "program": "dft", "known_error": "In our tests on 21 metals, its reflectance near 633 nm missed the measured one by 4 percentage points in the median, but by 19 to 28 in copper, TiN and AuAl₂, and in an earlier test by 38 in VN."}, "notes": ["The spectrum is that of independent particles, without local fields or spin–orbit coupling. The free electrons' damping isn't calculated, but taken as 0.1 eV. The transitions between bands are smeared by 0.1 eV, and their lifetimes, which would smooth peaks and dips, are left out.", "A reflectance is a flat surface's at normal incidence, and the colour is that of its mirror reflection in daylight. They and ε are means over polarisations. The film is free-standing and has that mean ε, and the sunlight is AM1.5G. The sphere is far smaller than the wavelength, and a value for a range is a mean over photon energy.", "The lowest plasmon is taken as the first energy at which ε₁ rises through zero with an ε₂ under 2, or under 5 if that zero is sharp."], "structure": {"cell": {"a": 3.947, "c": 6.967}, "sites": [["Li", "1a", 0, 0, 0], ["Pd", "4i", 0, 0.5, 0.2998], ["Hg", "1c", 0.5, 0.5, 0], ["P", "1b", 0, 0, 0.5]], "relaxed_in": "r²SCAN", "starting_structure": "a calculated one, made by putting other elements into a structure from the Materials Project or the Crystallography Open Database and relaxing it with the learned potential PET-OMat"}, "values": {"unscreened_plasma_energy_of_free_electrons_eV": 4.11, "least_unscreened_plasma_energy_over_polarisations_eV": 3.83, "polarisation_of_plasmon_and_onset": "along c", "lowest_plasmon_eV": null, "interband_onset_eV": null, "reflectance_percent": {"450 nm": 49, "550 nm": 57, "633 nm": 61, "650 nm": 61}, "permittivity_at_633_nm": {"ε1": -6.5, "ε2": 19}, "interband_ε2": {"0.5 eV": 70, "0.75 eV": 47, "1 eV": 33, "1.25 eV": 23, "1.5 eV": 23, "2 eV": 18, "3 eV": 11, "5 eV": 5.1}, "plasmonic_quality_−ε1/ε2_at_633_nm": 0.34, "colour_CIELAB": {"L*": 80, "a*": 1, "b*": 7, "C*": 7}, "sunlight_absorbed_by_an_opaque_piece_percent": 39, "daylight_through_a_10_nm_film_percent": 28, "width_of_hyperbolic_range_eV": 0.0, "absorption_of_a_small_sphere_in_water_um2_per_um3": {"400 to 700 nm": 19, "700 to 1350 nm": 5.5}, "mean_interband_ε2_from_800_to_2500_nm": 37}, "ground_state": {"method": "r²SCAN", "program": "dft", "energy_above_hull_meV_per_atom": 19, "magnetic_order": "none"}, "notes_on_the_results": {"notes": ["The free electrons' plasma energy is 4.11 eV (3.8 across c and 4.6 along c). The plasmon is given for light polarised along c, where the crystal conducts best. That polarisation's ε₁ first rises through zero at 6.08 eV, but with an ε₂ of 3.6 that is too damped to count as a plasmon. With such a loss a zero counts only if its width is under a fifth of its energy, and this one's width is 3.04 eV. That polarisation has no plasmon up to 24 eV.", "For light polarised along c, the ε₂ of the transitions between bands is already over 1 at 0.3 eV, the lowest energy that is looked at, so no onset is given.", "At 633 nm, depending on the polarisation, it reflects 59% across c and 64% along c, a contrast of 5 points.", "The absorption of a small sphere of it in water has no strong, clear peak between 0.5 and 5 eV, but rises to 83 μm² per μm³ by 5 eV. The sphere's plasmon needs ε₁ near −3.5 and a small ε₂.", "From 7.00 eV to 7.69 eV, ε₁ is negative for one polarisation and positive for another, and that is the widest of several such stretches. But to count as hyperbolic it has to be larger in size than ε₂ in both, and no such range is 0.05 eV wide. Within that stretch it comes nearest at 7.32 eV, where ε is 0.97 + 4.2i across c and −0.13 + 3.6i along c."]}, "run_times": {"this_property": ["r²SCAN single point with independent-particle optics (7 atoms, 512 k-points, 106 bands, k·p interpolation between the k-points): 3.2 min on 4 vCPUs (Intel Xeon)."]}}